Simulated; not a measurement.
{"material": "amorphous SiO₂/largely crystalline HfO₂ with an oxide layer of 75% B and 25% La", "family": "dipole layers between amorphous silica and largely crystalline hafnia", "design": {"dopant": "B", "codopant": "La", "share": 25}, "added_cations_1e14_per_cm2": {"B": 5.44, "La": 1.81}, "method": "Learned potentials made this structure. NEP89 quenched the two films, and PET-MAD relaxed them, and then, with every mass set to 25 u, melted the middle of the stack at 5000 K, held it at 3200 K for 4.5 ps, cooled it to 1400 K in 9 ps and then to 100 K, and relaxed it. r²SCAN at 500 eV (PAW, Γ point, dipole correction) then relaxed it for up to 12 steps, towards 0.12 eV/Å. Atoms tagged 0 stayed where the potentials put them, and those tagged 2 moved as one body. The undoped stacks' and crystalline oxides' values were calculated beforehand in the DFT code, with the same PAW files. A threshold shift is the vacuum step of a blank, which is the same stack with a layer of HfO₂, less this stack's.", "check_against_measurements": "This method missed its check: for six elements, differences between mean shifts were 0.32 V off, where 0.25 was allowed and predicting no change gives 0.44. That supports a large change's direction, and not its size. The other quantities are unchecked.", "limits": "There is no silicon channel, gate metal or fixed charge, and the layer was put at the interface by hand. The potentials have no explicit long-range electrostatics. PET-MAD's energies favour large dipoles more than r²SCAN's do, so it probably exaggerates differences between layers. The slab's free faces can set its gap. The melt's height is fixed by an assumed volume for each oxide, which the added thickness mostly repeats.", "note": "This is one small glass. Its step scatters from glass to glass by 0.6 to 1.2 V, depending on the layer, so only the mean of many is a prediction. A state's shares are as the DFT code divides it among the atoms, and another division would give other shares.", "zero_of_the_shifts": "The blank only adds HfO₂ to HfO₂, which should shift nothing, yet its vacuum step lies 0.26 ± 0.05 V from that of the stack with no layer, for an unknown cause. So the zero of these shifts is unsure by about that much, and those from the blank were mostly more negative than the measured ones.", "threshold_shift_of_all_cells_V": {"mean": -0.348, "standard_error": 0.078, "cells": 126, "mean_from_the_stack_with_no_layer": -0.085}, "r2SCAN": {"vacuum_step_hafnia_less_silica_eV": -0.999, "slab_gap_eV": 4.276, "highest_filled_state_shares": {"O": 0.94, "Si": 0.0, "Hf": 0.04, "La": 0.0, "B": 0.01}, "lowest_empty_state_shares": {"O": 0.4, "Si": 0.0, "Hf": 0.6, "La": 0.0, "B": 0.0}, "threshold_shift_V": -0.823, "largest_force_left_eV_per_angstrom": 0.29, "dopants": {"B": {"effective_coordination_number": 3.06, "oxygen_bond_angstrom": 1.391, "share_of_its_oxygens_on_Si": 0.19, "share_of_its_oxygens_on_Hf": 0.69}, "La": {"effective_coordination_number": 4.96, "oxygen_bond_angstrom": 2.431, "share_of_its_oxygens_on_Si": 0.54, "share_of_its_oxygens_on_Hf": 0.62}}, "Si_O_Si_bridges": 41, "oxygens_on_one_Si": 14, "O_O_bonds": 0}, "structure_from_the_learned_potentials": {"cell_angstrom": [10.5, 10.5, 29.0], "elements": "O O Si O O O O O O Si Si Si Si O O Si O Si O O O Si Si O O Si O O Si O O O O Si O Si Si O O Si O O O O O O O O Si O O O Si O O O O Si Si Si Si O Si Si O O O O O Si O O Hf O O Hf O Hf Hf O O O Hf Hf O O Hf O Hf O Hf O O O Hf O Hf O O O O O Hf O O O O O O O O O O O O O O O O Hf O O Hf Hf O O O Hf O O Hf Hf O O O Hf O O Hf Hf O Hf Hf Hf La O B B O O O O B B O O O O O B O La B O", "tags": "11001001010010001110111011101010100111100110100101100101011000010011101021212121212121112222221211111221222211121111211111121122221122221221212211111111111111111111", "positions_angstrom": [[3.188, 6.995, 15.271], [4.328, 8.668, 10.045], [0.344, 5.976, 6.314], [9.718, 9.804, 5.502], [2.996, 2.059, 8.619], [4.152, 6.838, 8.0], [7.251, 0.693, 5.386], [1.439, 6.35, 10.666], [0.529, 8.757, 7.621], [6.728, 10.267, 13.004], [0.458, 9.596, 8.993], [3.5, 6.407, 6.573], [4.054, 3.413, 11.599], [6.832, 5.11, 6.864], [0.654, 3.058, 8.045], [5.507, 4.121, 6.732], [7.15, 10.334, 9.838], [8.203, 9.352, 10.613], [7.884, 5.482, 9.247], [6.113, 8.684, 8.006], [0.986, 1.147, 13.146], [4.142, 3.016, 9.292], [7.839, 6.338, 10.613], [4.323, 5.068, 6.117], [2.209, 9.235, 14.575], [2.544, 7.797, 13.942], [0.866, 4.15, 14.674], [5.189, 3.599, 8.24], [1.406, 1.988, 9.005], [5.562, 2.706, 5.86], [6.41, 6.059, 11.328], [8.28, 10.356, 7.59], [7.02, 1.347, 12.821], [6.818, 10.139, 8.273], [4.544, 0.043, 5.47], [2.037, 1.333, 11.97], [2.642, 2.68, 16.827], [5.353, 9.826, 12.244], [9.726, 9.543, 10.05], [5.759, 1.071, 6.023], [3.595, 9.379, 7.621], [4.725, 4.472, 12.584], [4.922, 2.39, 10.612], [9.48, 6.137, 7.243], [3.702, 1.709, 17.688], [8.721, 3.647, 7.594], [3.735, 7.748, 5.611], [1.6, 8.737, 9.866], [0.486, 8.895, 5.987], [9.326, 2.734, 13.418], [7.818, 7.872, 10.149], [1.92, 6.02, 6.791], [4.563, 8.34, 8.425], [7.272, 3.929, 12.478], [1.916, 9.595, 5.542], [3.355, 4.12, 10.261], [0.292, 7.362, 5.417], [3.995, 9.278, 11.564], [7.7, 2.686, 13.42], [8.717, 0.44, 6.118], [3.476, 9.358, 5.992], [0.119, 4.393, 5.835], [10.071, 3.192, 6.829], [6.212, 5.138, 12.639], [9.642, 1.796, 6.117], [0.574, 0.648, 8.617], [1.379, 6.651, 13.678], [1.292, 2.028, 10.634], [6.576, 5.13, 16.24], [8.234, 5.179, 7.731], [7.987, 9.555, 12.199], [5.866, 0.78, 7.62], [6.709, 5.935, 22.087], [2.113, 1.676, 15.677], [4.96, 7.048, 21.796], [9.842, 6.448, 18.09], [6.708, 4.562, 23.559], [5.022, 4.837, 19.41], [1.461, 3.271, 23.187], [6.362, 3.62, 18.516], [3.211, 4.562, 23.558], [6.551, 0.54, 19.607], [8.46, 8.522, 23.183], [7.486, 3.129, 16.802], [1.462, 9.777, 21.6], [5.365, 9.444, 17.42], [8.326, 4.015, 19.604], [10.144, 5.567, 19.938], [3.209, 5.935, 22.084], [3.209, 9.812, 23.559], [10.21, 0.688, 22.083], [10.21, 4.565, 23.56], [3.21, 2.121, 23.614], [6.71, 7.371, 23.612], [1.341, 9.448, 19.508], [1.461, 4.526, 21.603], [1.783, 5.637, 15.774], [8.832, 8.527, 15.492], [8.268, 2.075, 18.735], [6.832, 5.495, 20.074], [8.466, 6.2, 15.066], [8.458, 4.526, 21.604], [8.46, 3.271, 23.187], [10.383, 8.133, 19.331], [10.21, 2.123, 23.611], [3.209, 7.371, 23.61], [4.96, 1.8, 21.796], [10.21, 7.374, 23.611], [8.265, 7.656, 18.004], [1.416, 2.873, 17.918], [6.35, 6.002, 13.959], [8.458, 9.776, 21.599], [10.31, 3.089, 19.719], [8.224, 10.277, 18.002], [6.377, 7.273, 16.037], [5.128, 6.193, 17.918], [8.459, 7.051, 21.795], [3.137, 5.635, 19.989], [10.465, 6.862, 16.105], [7.156, 9.236, 16.361], [6.579, 8.37, 19.909], [3.433, 0.77, 19.872], [10.286, 1.6, 18.319], [6.709, 0.686, 22.086], [3.141, 8.809, 18.946], [3.078, 4.141, 16.355], [10.209, 9.814, 23.553], [1.461, 8.521, 23.183], [4.959, 9.773, 21.602], [1.461, 1.803, 21.796], [8.419, 8.99, 19.535], [1.516, 4.389, 19.459], [4.961, 4.524, 21.601], [6.711, 2.121, 23.612], [6.71, 9.812, 23.558], [4.96, 8.519, 23.185], [7.149, 2.92, 14.903], [8.46, 1.802, 21.795], [3.209, 0.686, 22.087], [0.312, 2.242, 14.718], [1.459, 7.051, 21.794], [5.075, 9.484, 19.4], [10.209, 5.937, 22.087], [4.961, 3.27, 23.185], [0.285, 5.042, 12.423], [8.805, 4.676, 17.788], [3.568, 1.889, 19.087], [7.044, 6.129, 15.16], [3.355, 8.087, 12.509], [3.01, 2.561, 12.482], [9.596, 2.111, 16.382], [2.912, 0.032, 11.506], [5.946, 6.208, 16.879], [9.25, 7.253, 15.486], [1.278, 5.61, 17.816], [9.09, 6.025, 11.559], [6.61, 9.909, 14.578], [6.703, 1.293, 17.155], [10.193, 0.282, 19.962], [1.538, 7.518, 10.29], [3.479, 3.189, 19.518], [3.087, 9.867, 16.504], [7.306, 0.956, 18.401], [1.15, 0.027, 17.849]]}, "structure_after_r2SCAN": {"cell_angstrom": [10.5, 10.5, 29.0], "elements": "O O Si O O O O O O Si Si Si Si O O Si O Si O O O Si Si O O Si O O Si O O O O Si O Si Si O O Si O O O O O O O O Si O O O Si O O O O Si Si Si Si O Si Si O O O O O Si O O Hf O O Hf O Hf Hf O O O Hf Hf O O Hf O Hf O Hf O O O Hf O Hf O O O O O Hf O O O O O O O O O O O O O O O O Hf O O Hf Hf O O O Hf O O Hf Hf O O O Hf O O Hf Hf O Hf Hf Hf La O B B O O O O B B O O O O O B O La B O", "tags": "11001001010010001110111011101010100111100110100101100101011000010011101021212121212121112222221211111221222211121111211111121122221122221221212211111111111111111111", "positions_angstrom": [[3.537, 7.111, 15.14], [4.413, 8.705, 10.012], [0.344, 5.976, 6.314], [9.718, 9.804, 5.502], [3.01, 2.072, 8.577], [4.152, 6.838, 8.0], [7.251, 0.693, 5.386], [1.247, 6.401, 10.744], [0.529, 8.757, 7.621], [6.9, 10.299, 12.893], [0.458, 9.596, 8.993], [3.5, 6.407, 6.573], [4.094, 3.367, 11.603], [6.832, 5.11, 6.864], [0.654, 3.058, 8.045], [5.507, 4.121, 6.732], [7.166, 10.389, 9.827], [8.183, 9.314, 10.523], [7.926, 5.452, 9.252], [6.113, 8.684, 8.006], [1.037, 0.981, 13.028], [4.155, 3.0, 9.291], [7.728, 6.418, 10.523], [4.323, 5.068, 6.117], [2.458, 9.294, 14.409], [2.797, 7.838, 13.831], [1.136, 4.172, 14.577], [5.189, 3.599, 8.24], [1.426, 1.984, 8.979], [5.562, 2.706, 5.86], [6.304, 5.996, 11.18], [8.28, 10.356, 7.59], [7.367, 1.331, 12.62], [6.818, 10.139, 8.273], [4.544, 0.043, 5.47], [2.108, 1.288, 11.894], [3.076, 2.678, 16.522], [5.457, 9.951, 12.211], [9.709, 9.466, 9.996], [5.759, 1.071, 6.023], [3.595, 9.379, 7.621], [4.883, 4.326, 12.611], [4.927, 2.336, 10.592], [9.48, 6.137, 7.243], [4.148, 1.7, 17.36], [8.721, 3.647, 7.594], [3.735, 7.748, 5.611], [1.606, 8.745, 9.875], [0.486, 8.895, 5.987], [9.588, 2.888, 13.273], [7.64, 7.915, 9.957], [1.92, 6.02, 6.791], [4.563, 8.34, 8.425], [7.462, 3.927, 12.288], [1.916, 9.595, 5.542], [3.414, 4.116, 10.28], [0.292, 7.362, 5.417], [4.136, 9.329, 11.507], [7.967, 2.701, 13.226], [8.717, 0.44, 6.118], [3.476, 9.358, 5.992], [0.119, 4.393, 5.835], [10.071, 3.192, 6.829], [6.328, 5.073, 12.507], [9.642, 1.796, 6.117], [0.574, 0.648, 8.617], [1.652, 6.68, 13.636], [1.356, 2.0, 10.598], [7.138, 5.16, 16.003], [8.234, 5.179, 7.731], [8.047, 9.428, 12.116], [5.866, 0.78, 7.62], [7.244, 5.9, 21.827], [2.471, 1.697, 15.394], [5.495, 7.014, 21.536], [10.277, 6.437, 17.874], [7.243, 4.527, 23.299], [5.541, 4.808, 19.148], [1.996, 3.237, 22.927], [6.818, 3.553, 18.247], [3.746, 4.528, 23.298], [7.163, 0.404, 19.39], [8.995, 8.487, 22.923], [7.931, 3.075, 16.583], [1.998, 9.742, 21.34], [5.833, 9.39, 17.216], [8.863, 3.966, 19.364], [10.641, 5.515, 19.69], [3.744, 5.9, 21.824], [3.744, 9.777, 23.299], [10.745, 0.654, 21.823], [10.745, 4.53, 23.3], [3.745, 2.087, 23.353], [7.245, 7.337, 23.352], [1.81, 9.395, 19.266], [1.996, 4.491, 21.343], [2.197, 5.631, 15.576], [9.252, 8.587, 15.226], [8.765, 2.041, 18.525], [7.36, 5.431, 19.809], [8.895, 6.291, 14.621], [8.993, 4.492, 21.344], [8.995, 3.236, 22.926], [10.834, 8.104, 19.11], [10.745, 2.088, 23.351], [3.744, 7.336, 23.349], [5.495, 1.765, 21.536], [10.745, 7.34, 23.351], [8.713, 7.654, 17.756], [1.878, 2.872, 17.638], [6.643, 5.981, 13.767], [8.993, 9.741, 21.339], [10.825, 3.039, 19.48], [8.826, 10.267, 17.756], [6.874, 7.286, 15.782], [5.66, 6.181, 17.674], [8.994, 7.016, 21.535], [3.653, 5.596, 19.721], [10.799, 6.857, 15.904], [7.603, 9.303, 16.171], [7.055, 8.292, 19.68], [4.03, 0.75, 19.566], [10.78, 1.55, 18.081], [7.244, 0.651, 21.826], [3.613, 8.754, 18.755], [3.522, 4.139, 16.047], [10.744, 9.78, 23.292], [1.996, 8.487, 22.923], [5.494, 9.738, 21.342], [1.996, 1.768, 21.536], [8.861, 8.978, 19.308], [2.024, 4.369, 19.192], [5.496, 4.489, 21.341], [7.246, 2.087, 23.352], [7.246, 9.778, 23.298], [5.495, 8.484, 22.925], [7.417, 2.869, 14.717], [8.995, 1.768, 21.535], [3.744, 0.651, 21.827], [0.639, 2.252, 14.535], [1.994, 7.017, 21.534], [5.547, 9.41, 19.175], [10.744, 5.902, 21.827], [5.496, 3.236, 22.925], [-0.037, 5.309, 12.666], [9.29, 4.635, 17.541], [4.084, 1.866, 18.768], [7.462, 6.168, 14.876], [3.575, 8.08, 12.399], [3.041, 2.514, 12.477], [9.963, 2.079, 16.167], [3.022, 0.031, 11.416], [6.485, 6.219, 16.642], [9.653, 7.313, 15.228], [1.73, 5.63, 17.58], [8.927, 6.337, 11.566], [6.846, 9.984, 14.47], [7.217, 1.187, 16.948], [10.733, 0.274, 19.728], [1.452, 7.546, 10.343], [3.973, 3.16, 19.211], [3.557, 9.841, 16.248], [7.87, 0.897, 18.18], [1.65, -0.011, 17.612]]}, "run_times": ["melt and quench of 2 cells with the learned potential PET-MAD, 64 runs (164 atoms): 2,804 to 8,060 s each on 4 vCPUs (AMD EPYC, Intel Xeon).", "r²SCAN relaxation, 128 runs (164 atoms): 140 to 1,223 s each on 16 vCPUs (AMD EPYC, Intel Xeon).", "HSE06 single point, 4 runs (164 atoms): 433 to 554 s each on 16 vCPUs (AMD EPYC)."]}